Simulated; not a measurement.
{"formula": "YRuRhSi2", "space_group": "I-4m2", "property": "band gap", "method": {"name": "HSE06, without phonons or spin–orbit coupling", "program": "dft", "known_error": "In our tests HSE06 closed several narrow gaps, of up to 0.3 eV, and an optical one of 0.75 eV. A zero can also be false where the real crystal has a lower symmetry."}, "structure": {"cell": {"a": 4.103, "c": 9.734}, "sites": [["Y", "2a", 0, 0, 0], ["Ru", "2c", 0, 0.5, 0.25], ["Rh", "2d", 0, 0.5, 0.75], ["Si", "4e", 0, 0, 0.3721]], "relaxed_in": "r²SCAN", "starting_structure": "a calculated one from the Open Quantum Materials Database"}, "values": {"band_gap_eV": 0.0}, "ground_state": {"method": "r²SCAN", "program": "dft", "energy_above_hull_meV_per_atom": 0, "band_gap_eV": 0.0, "magnetic_order": "none"}, "run_times": {"this_property": ["HSE06 single point with band energies (5 atoms, 243 k-points, bands at 8 k-points): 15 s on 16 vCPUs (AMD EPYC)."]}}